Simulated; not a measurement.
{"formula": "La2Au2Zn3", "space_group": "C2/m", "property": "orbital make-up of the electronic states", "method": {"name": "r²SCAN, with Löwdin's projections of the states", "program": "our DFT code", "known_error": "In our tests on 61 crystals, our DFT code and VASP agreed within 0.05 eV on a centre and 1 point on a share nine times in ten, but another choice of orbitals often changes a share by 10 to 60% of itself, and typically moves a centre by 0.1 eV, or by 0.3 for an early metal's d and 0.7 for a metal's p."}, "notes": ["Our DFT code projects the states on free atoms' orbitals, made orthogonal by Löwdin's method, and our own script averages over energy, so counts and shares are approximate.", "A shell's centre is the mean energy of the middle 80% of its filled states, over all its element's atoms, and its marks are the means around their 10% and 90% points. Its count includes its share of the bonds, so a formally empty shell has one too.", "In our tests against measurement (in arXiv:1505.05245 and arXiv:2007.11150), r²SCAN put the d states of Zn and Cd 1.6 to 3.2 eV too high.", "Energies are from the Fermi level, and states are counted down to −12 eV, or −17 for La 5d and Zn 3d. A shell may have gaps between its marks, so its centre is a mean and needn't be a level. Weight in a distant band can pull a mark far out, and the centre too.", "Densities of states are of both spins, and are converged to about 5%, except beside narrow peaks and in dips. Those at the Fermi level are averaged over about 0.1 eV, so beside a steep edge they take in its tail.", "The rest of the states lies in shells that aren't named, such as most elements' outer s, or in no orbital, as between the atoms. Most metals' empty p shells aren't projected on, so their neighbours' counts and shares take in part of that weight.", "The d shell of La is wide enough to take in part of the neighbours' states, so its weight in the filled states and at the Fermi level can be too high.", "The f shell of La is empty in the free atom, so its count is mixed in from other states, and its weight in the filled states and at the Fermi level depends much on the projection.", "These states are calculated without spin–orbit coupling, which would split Au 5d."], "structure": {"cell": {"a": 10.181, "b": 4.745, "c": 6.634, "beta": 107.3}, "sites": [["La", "4i", 0.3575, 0, 0.2255], ["Au", "4i", 0.3341, 0, 0.7363], ["Zn", "2a", 0, 0, 0], ["Zn", "4i", 0.0931, 0, 0.4068]], "relaxed_in": "r²SCAN", "starting_structure": "a calculated one from the Alexandria database"}, "values": {"filled_shells": {"La 5d": {"electrons_per_atom": 2.6, "centre_eV": -2.29, "lower_mark_eV": -6.0, "upper_mark_eV": -0.3}, "La 4f": {"electrons_per_atom": 0.2, "centre_eV": -2.02, "lower_mark_eV": -5.4, "upper_mark_eV": -0.2}, "Au 5d": {"electrons_per_atom": 9.6, "centre_eV": -4.95, "lower_mark_eV": -5.8, "upper_mark_eV": -4.2}, "Zn 3d": {"electrons_per_atom": 10.0, "centre_eV": -7.46, "lower_mark_eV": -7.8, "upper_mark_eV": -7.0}}, "states_at_the_fermi_level_per_eV_per_atom": 0.51, "mean_states_per_eV_per_atom_in_ranges_from_the_fermi_level": {"−1.5 to 0 eV": 0.49, "−0.3 to 0 eV": 0.55, "0 to 0.3 eV": 0.57, "0 to 1.5 eV": 0.62}, "shares_at_the_fermi_level_percent": {"La 5d": 53, "La 4f": 6, "Au 5d": 3, "Zn 3d": 1, "the rest": 37}, "states_at_the_fermi_level_per_eV_per_atom_of_its_element": {"La 5d": 0.95, "La 4f": 0.11, "Au 5d": 0.063, "Zn 3d": 0.006}}, "ground_state": {"method": "r²SCAN", "program": "our DFT code", "energy_above_hull_meV_per_atom": 50, "magnetic_order": "none"}, "notes_on_the_results": {"notes": ["Within 1.5 eV of the Fermi level the density of states, per eV and atom and averaged over about 0.1 eV, is highest (0.75) at +0.70 eV. Within 1.5 eV of the Fermi level it is lowest (0.27) at the lower end of that range."]}, "run_times": {"this_property": ["Our DFT code, r²SCAN single point with density of states (7 atoms, 384 k-points, 2,816-point k-mesh for the density of states): 40 s on 16 vCPUs (AMD EPYC)."]}}